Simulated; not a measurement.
{"formula": "Ba3Mo2O9", "space_group": "R-3c", "property": "elastic stiffness", "method": {"name": "r²SCAN, from the stresses under strains of about 1% with the atoms relaxed, at 0 K", "program": "dft", "known_error": "In our tests of r²SCAN on semiconductors and insulators without moments, the bulk modulus was typically 6% from the measured one (167 crystals), and the shear modulus 4%, mostly too high (57)."}, "notes": ["The constants are the independent ones, in Voigt's notation, with x along a and y in the plane of a and b.", "The first three moduli are a polycrystal's, as Hill's means of Reuss's and Voigt's bounds, and they give the sound speeds and the Debye temperature. The hydrostatic bulk modulus is a single crystal's, in the limit of zero pressure. The minimum conductivity is Cahill's estimate of what vibrations alone would carry in the same solid fully disordered, at high temperature, and isn't the crystal's.", "An elastically stable crystal can still have unstable vibrations.", "The remaining notes are on the crystal's structure and ground state.", "In a wide-gap oxide of Ti, V, Nb, Ta, Mo or W, the gap in r²SCAN is typically 0 to 15% below the measured edge of absorption, by our tests."], "caution": "Some of these results are doubtful; see the notes after them.", "values": {"bulk_modulus_GPa": 76.7, "shear_modulus_GPa": 27.0, "young_modulus_GPa": 72.6, "poisson_ratio": 0.34, "elastically_stable": true, "elastic_constants_GPa": {"C11": 157, "C12": 63.9, "C13": 33.0, "C33": 127, "C44": 10.5, "C14": -2.0}, "density_g_per_cm3": 6.02, "hydrostatic_bulk_modulus_GPa": 75.5, "bulk_modulus_bounds_GPa": [75.5, 77.9], "shear_modulus_bounds_GPa": [19.8, 34.3], "universal_anisotropy_index": 3.7, "bulk_over_shear_modulus": 2.84, "young_moduli_along_x_y_z_GPa": [127, 127, 117], "linear_compressibilities_along_x_y_z_per_TPa": [3.63, 3.63, 5.98], "longitudinal_sound_speed_km_per_s": 4.33, "transverse_sound_speed_km_per_s": 2.12, "mean_sound_speed_km_per_s": 2.38, "debye_temperature_K": 289, "minimum_lattice_thermal_conductivity_W_per_m_K": 0.79}, "structure": {"cell": {"a": 10.131, "c": 13.934}, "sites": [["Ba", "18e", 0.327, 0, 0.25], ["Mo", "12c", 0, 0, 0.1441], ["O", "18e", 0.8537, 0, 0.25], ["O", "36f", 0.0004, 0.161, 0.4102]], "relaxed_in": "r²SCAN", "starting_structure": "a calculated one from the Alexandria database"}, "ground_state": {"method": "r²SCAN", "program": "dft", "energy_above_hull_meV_per_atom": 8, "magnetic_order": "none"}, "notes_on_the_results": {"notes": ["The crystal is so anisotropic that its polycrystal's shear modulus, and what follows from that, is only a rough guide."]}, "run_times": {"this_property": ["r²SCAN relaxation in a fixed cell for the elastic constants, 5 runs (28 atoms, 54 k-points): from 6 s (1 step) to 32 s (6 steps) on 16 vCPUs (AMD EPYC), summing to 1.9 min."]}}